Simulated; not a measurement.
{"formula": "BaAg2SiS4", "space_group": "I222", "property": "second-order optical susceptibility", "method": {"name": "r²SCAN perturbation theory to third order, for the electrons at low frequency with the ions held", "program": "The DFT code, with our own scripts for the figures over directions", "known_error": "In our tests on CdTe, ZnGeP₂, GaAs and ZnO, whose gaps in r²SCAN are under 1.5 eV, the largest entries were 1.2, 1.2, 1.35 and 3.2 times those measured with infrared light (ZnO's by Zu et al., arXiv:2304.14532), and a smaller entry was far rougher."}, "notes": ["The response has local fields but no excitons, and keeps r²SCAN's own gap, which is about 1.4 eV on its k-mesh, though a mesh can miss the band edges.", "d is half of χ⁽²⁾, in Voigt's notation with x, y and z along a, b and c. Symmetry, and Kleinman's at low frequency, gives the entries that aren't listed, and all change sign in the inverted crystal.", "A powder's d is Kurtz and Perry's root mean square over orientations, which ignores phase matching. The largest d is a size, without its sign.", "Miller's ratio is the powder's d over the cube of the mean linear susceptibility.", "The remaining notes are on the crystal's structure and ground state.", "r²SCAN puts Cu's and Ag's filled d levels too high, so such a compound's gap is typically 0.6 to 1.1 eV too narrow, and can close."], "structure": {"cell": {"a": 6.692, "b": 6.915, "c": 8.014}, "sites": [["Ag", "4i", 0, 0, 0.2962], ["Ba", "2b", 0.5, 0, 0], ["Si", "2d", 0, 0.5, 0], ["S", "8k", 0.1831, 0.3179, 0.151]], "relaxed_in": "r²SCAN", "starting_structure": "a calculated one, made by putting other elements into a structure from the Materials Project or the Crystallography Open Database and relaxing it with the learned potential PET-OMat"}, "values": {"powder_d_pm_per_V": 5.11, "largest_d_with_pump_and_harmonic_polarised_alike_pm_per_V": 6.98, "light_polarised_for_that_d": "at θ = 55° from z and φ = 45° from x", "d_pm_per_V": {"d14": -6.05}, "refractive_indices_for_light_polarised": {"along a": 2.44, "along b": 2.397, "along c": 2.274}, "miller_ratio_pm_per_V": 0.052}, "ground_state": {"method": "r²SCAN", "program": "dft", "energy_above_hull_meV_per_atom": 0, "magnetic_order": "none"}, "run_times": {"this_property": ["r²SCAN DFPT Raman tensors and χ⁽²⁾ with their ground state (8 atoms, 4×4×4 k-mesh, 6×6×6 k-mesh for the density and further k-points of its own for the field's response): 3.5 min on 16 vCPUs (Intel Xeon)."]}}